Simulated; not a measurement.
{"formula": "Fe2RhPt", "space_group": "P4/mmm", "property": "electric field gradients and quadrupole couplings", "method": {"name": "r²SCAN", "program": "dft", "known_error": "These runs use the DFT code's usual PAW data, as the ground state did."}, "notes": ["The gradients are for atoms at rest. Vzz is the tensor's principal value of largest size.", "Spin–orbit coupling is left out, which can move the gradients at and beside Pt. In our tests it moved some heavy elements' by next to nothing, and Bi's in Bi₂Se₃ by over half.", "We haven't compared a gradient at Pt with measurement, so the known error doesn't cover it.", "The gradients are those of the magnetic state, whose order, uneven filling of the orbitals or slight distortion can give a site a gradient or an asymmetry that the structure's symmetry forbids. Where it makes a site's atoms differ, the largest is given.", "The remaining notes are on the crystal's structure and ground state.", "r²SCAN puts the magnetic metals Cr, Fe and Co too low in energy beside many of their compounds, so one that has been made can seem unstable, most of all where that element is among its competing phases.", "r²SCAN can give a metal moments that are too large, or that the real one lacks, and can choose the wrong order."], "caution": "Some of these results are doubtful; see the notes after them.", "structure": {"cell": {"a": 3.95, "c": 3.47}, "sites": [["Fe", "2e", 0, 0.5, 0.5], ["Rh", "1a", 0, 0, 0], ["Pt", "1c", 0.5, 0.5, 0]], "relaxed_in": "r²SCAN", "starting_structure": "a calculated one from the Alexandria database"}, "values": {"sites": {"Fe": {"Vzz_1e21_V_per_m2": -0.86, "asymmetry": 0.67}, "Rh": {"Vzz_1e21_V_per_m2": 1.96, "asymmetry": 0.0}, "Pt": {"Vzz_1e21_V_per_m2": 8.05, "asymmetry": 0.0, "Vzz_axis": "along c"}}}, "ground_state": {"method": "r²SCAN", "program": "dft", "energy_above_hull_meV_per_atom": 13, "magnetic_order": "antiferromagnetic"}, "notes_on_the_results": {"notes": ["By Löwdin's projections in the DFT code, Pt's d orbitals hold 9.02 electrons, and dxy + dx²−y² − (dxz + dyz)/2 − dz² is −0.05, with z along the axis of Vzz. These counts move charge from anions to cations, so they compare only between sites with like neighbours, and to about 0.03 electron. A positive imbalance makes Vzz more positive, but uneven p orbitals, which aren't counted, often outweigh it.", "The gradient at Pt is what is left of large parts that cancel.", "At Fe and Rh, a coarser mesh of k-points may change the gradient by up to a quarter, or by 0.04 × 10²¹ V/m² where it is small."]}, "run_times": {"this_property": ["r²SCAN single point with electric field gradients (8 atoms, 3,600 k-points, spin-polarised): 66 s on 16 vCPUs (Intel Xeon).", "r²SCAN single point with electric field gradients on a coarser k-mesh as a check (8 atoms, 1,728 k-points, spin-polarised): 74 s on 4 vCPUs (Intel Xeon).", "r²SCAN single point (8 atoms, 810 k-points, spin-polarised): 42 s on 4 vCPUs (AMD EPYC).", "Together these used 25 vCPU-minutes."]}}